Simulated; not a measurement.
{"formula": "K2InVI6", "space_group": "R3", "property": "orbital make-up of the electronic states", "method": {"name": "r²SCAN+U+rVV10 (U = 1 eV on V), with Löwdin's projections of the states", "program": "our DFT code", "known_error": "In our tests on eleven compounds of Cr to Ni, VASP's U, which acts on other orbitals than our DFT code's, gave the d states 1 to 9 points more of the valence edge, in one made the lowest empty state another band's, and moved the d states' centre up by up to 0.4 eV and the anion's p down by up to 0.6 in the five where those were compared, while another choice of orbitals often changes a share by 10 to 60% of itself."}, "notes": ["Our DFT code projects the states on free atoms' orbitals, made orthogonal by Löwdin's method, and our own script averages over energy, so counts and shares are approximate.", "A shell's centre is the mean energy of the middle 80% of its filled states, over all its element's atoms, and its marks are the means around their 10% and 90% points. Its count includes its share of the bonds, so a formally empty shell has one too.", "Energies are from the valence-band top, and states are counted down to −17 eV. A shell may have gaps between its marks, so its centre is a mean and needn't be a level. Weight in a distant band can pull a mark far out, and the centre too.", "The U lowers the filled states of the shell that it acts on and raises the empty ones, so these figures depend on its size.", "The shares of the highest filled and the lowest empty state are means over any states that are degenerate with them. Those within 0.3 eV can differ, since a flatter band nearby can outweigh that state.", "The rest of the states lies in shells that aren't named, such as most elements' outer s, or in no orbital, as between the atoms. Most metals' empty p shells aren't projected on, so their neighbours' counts and shares take in part of that weight.", "These states are calculated without spin–orbit coupling, which would split I 5p and In 5p.", "The remaining notes are on the crystal's structure and ground state.", "In our tests on five chlorides and bromides, the gap in r²SCAN with a U was up to 1.5 eV too narrow.", "r²SCAN+U+rVV10 can choose the wrong magnetic order, or give one to a crystal that really has none."], "caution": "The crystal's structure or ground state is in some doubt; see the notes after the results.", "structure": {"cell": {"a": 8.251, "c": 19.763}, "sites": [["K", "3a", 0, 0, 0], ["K", "3a", 0, 0, 0.4952], ["In", "3a", 0, 0, 0.224], ["V", "3a", 0, 0, 0.722], ["I", "9b", 0.0128, 0.4201, 0.469], ["I", "9b", 0.0865, 0.7344, 0.3054]], "relaxed_in": "r²SCAN+U+rVV10 (U = 1 eV on V)", "starting_structure": "a calculated one from the Alexandria database"}, "values": {"filled_shells": {"K 3p": {"electrons_per_atom": 6.0, "centre_eV": -14.0, "lower_mark_eV": -14.0, "upper_mark_eV": -13.9}, "In 5s": {"electrons_per_atom": 1.5, "centre_eV": -4.25, "lower_mark_eV": -7.9, "upper_mark_eV": 0.0}, "In 5p": {"electrons_per_atom": 1.4, "centre_eV": null, "lower_mark_eV": null, "upper_mark_eV": -2.4}, "V 3d": {"electrons_per_atom": 3.7, "centre_eV": -1.37, "lower_mark_eV": -3.3, "upper_mark_eV": -0.7}, "I 5p": {"electrons_per_atom": 5.5, "centre_eV": -2.48, "lower_mark_eV": -4.0, "upper_mark_eV": -1.5}}, "shares_within_0.3_eV_of_the_valence_band_top_percent": {"I 5p": 47, "In 5s": 36, "V 3d": 11, "the rest": 6}, "shares_within_0.3_eV_of_the_conduction_band_bottom_percent": {"I 5p": 43, "In 5s": 40, "V 3d": 10, "the rest": 7}, "shares_of_the_highest_filled_state_percent": {"I 5p": 45, "In 5s": 36, "V 3d": 13, "the rest": 5}, "shares_of_the_lowest_empty_state_percent": {"I 5p": 48, "In 5s": 41, "the rest": 10}}, "ground_state": {"method": "r²SCAN+U+rVV10", "program": "our DFT code", "energy_above_hull_meV_per_atom": 111, "magnetic_order": "antiferromagnetic"}, "notes_on_the_results": {"notes": ["Part of In 5p lies far down, among the s bands, which pull its lower mark down to −12.8 eV, and can pull its centre too, which comes out at −5.66 eV, so neither is given as a value.", "The highest energy at which K 3p holds most of the states is −13.94 eV, and the next band begins 0.65 eV above that.", "The remaining notes are on the crystal's structure and ground state.", "The crystal's relaxation moved far from the starting structure.", "In its magnetic order, a distortion strains the crystal by up to 0.5% and shifts atoms by up to 0.08 Å, which is averaged out in the structure that is given.", "The electrons with a U may settle in several states, and this is the lowest that a search found in this cell.", "The ground state's band edges weren't searched for again with spin–orbit coupling, so its gap with that may be too wide."]}, "run_times": {"this_property": ["Our DFT code, r²SCAN+U+rVV10 single point with density of states (20 atoms, 60 k-points, 360-point k-mesh for the density of states, spin-polarised): 25 min on 16 vCPUs (Intel Xeon)."]}}